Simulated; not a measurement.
{"formula": "UPS", "space_group": "P4/nmm", "property": "surface energy and work function", "of": {"face": "(1 0 1)", "termination": "S, with P at 0.45 Å beneath it as cut"}, "method": {"name": "r²SCAN on a slab", "program": "dft"}, "notes": ["The cut breaks 11.5 U–S (2.81 Å), 5.8 P–P (2.69 Å) and 5.8 U–P (2.94 Å) bonds per nm², for the two new faces together.", "The slab is bare and stoichiometric. A learned potential (PET-OMat) chose its cut and starting positions, from which r²SCAN relaxed it.", "The values leave out spin–orbit coupling.", "The remaining notes are on the crystal's structure and ground state.", "A real form can lie above another if it is made at high pressure or temperature. DFT can also misrank two forms, as r²SCAN puts rutile above anatase, and hcp Co above bcc.", "A partly filled 5f shell has several states in r²SCAN, and a calculation can end in one that is up to 0.1 eV per atom above the lowest, with another gap and another ranking of the magnetic orders. In our tests, r²SCAN's volumes for metals with moments on uranium ran from 4% too small to 7% too large.", "DFT can miss strong correlation in the 5f bands of uranium, so the real states at the Fermi level may be quite different.", "r²SCAN can give a metal moments that are too large, or that the real one lacks, and can choose the wrong order."], "caution": "Some of these results are doubtful; see the notes after them.", "structure": {"origin_choice": 2, "cell": {"a": 3.805, "c": 8.289}, "sites": [["U", "2c", 0.25, 0.25, 0.2703], ["P", "2a", 0.75, 0.25, 0], ["S", "2c", 0.25, 0.25, 0.6301]], "relaxed_in": "r²SCAN", "starting_structure": "a measured one from the Crystallography Open Database", "slab": {"atoms": 18, "thickness_A": 10.4, "surface_cell": {"a": 3.81, "b": 9.12, "gamma": 90.0}}}, "values": {"surface_energy_J_per_m2": null, "work_function_eV": null}, "ground_state": {"method": "r²SCAN", "program": "dft", "energy_above_hull_meV_per_atom": 21, "magnetic_order": "ferromagnetic", "kind_of_order_is_decided_in_this_method": false}, "notes_on_the_results": {"notes": ["Those differ slightly, which adds to the error of any difference between the runs, and can by itself fail a check.", "More than 3.5 Å below the face, neighbouring atoms move 0.6 Å against each other as the slab relaxes, so it may no longer be a piece of this crystal. So its figures are unreliable, and none is given as a value.", "The remaining notes are on the crystal's structure and ground state.", "The crystal lies 21 meV per atom above another structure of this formula, one from our own calculations in space group I4mm.", "The ground state's moments on uranium are the spins alone, without the orbital moments that spin–orbit coupling brings. The real moments on uranium, and their order, may be quite different, and in many such metals they vanish.", "The magnetic order is undecided, since the lowest states are too close to rank with confidence.", "Spin–orbit coupling takes the ground state's density of states at the Fermi level from 0.46 to 0.60 per eV per atom."], "on_the_method": {"known_error": "None applies, since it gives no value."}}, "run_times": {"this_property": ["The learned potential PET-OMat, first guess at the structure, which DFT may not use (6 atoms): 6 s on 4 vCPUs (AMD EPYC).", "The learned potential PET-OMat, screening and relaxations of candidate slabs, 3 runs (at most 96 atoms): from 36 s (1 face) to 86 s (12 faces) on 16 vCPUs (AMD EPYC), summing to 2.7 min.", "r²SCAN relaxation in a fixed cell, 3 runs (spin-polarised, cell with vacuum): from 2.1 min (12 atoms, 100 k-points, 5 steps) to 10 min (18 atoms, 40 k-points, 7 steps) on 16 vCPUs, summing to 18 min.", "r²SCAN relaxation in a fixed cell (36 atoms, 30 k-points, spin-polarised, cell with vacuum, 8 steps): 2.3 h on 32 vCPUs (Intel Xeon).", "r²SCAN single point, 3 runs (spin-polarised, cell with vacuum): from 21 s (12 atoms, 225 k-points) to 5.0 min (18 atoms, 90 k-points) on 16 vCPUs, summing to 9.4 min.", "r²SCAN single point (36 atoms, 60 k-points, spin-polarised, cell with vacuum): 35 min on 32 vCPUs (Intel Xeon).", "r²SCAN single point, 4 runs (spin-polarised): from 9 s (6 atoms, 1,890 k-points) to 61 s (12 atoms, 1,080 k-points) on 16 vCPUs, summing to 2.1 min.", "r²SCAN relaxation in a fixed cell, with its SCF unconverged (36 atoms, 30 k-points, spin-polarised, cell with vacuum): 26 min on 16 vCPUs (Intel Xeon).", "Together these used 107 vCPU-hours.", "These runs were for 4 cuts of its faces together."]}}